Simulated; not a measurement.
{"material": "amorphous SiO₂/largely crystalline HfO₂ with an oxide layer of 75% Nb and 25% Ca", "family": "dipole layers between amorphous silica and largely crystalline hafnia", "design": {"dopant": "Ca", "codopant": "Nb", "share": 75}, "added_cations_1e14_per_cm2": {"Ca": 1.81, "Nb": 5.44}, "method": "Learned potentials made this structure. NEP89 quenched the two films, and PET-MAD relaxed them, and then, with every mass set to 25 u, melted the middle of the stack at 5000 K, held it at 3200 K for 4.5 ps, cooled it to 1400 K in 9 ps and then to 100 K, and relaxed it. r²SCAN at 500 eV (PAW, Γ point, dipole correction) then relaxed it for up to 12 steps, towards 0.12 eV/Å. Atoms tagged 0 stayed where the potentials put them, and those tagged 2 moved as one body. The undoped stacks' and crystalline oxides' values were calculated beforehand in the DFT code, with the same PAW files. A threshold shift is the vacuum step of a blank, which is the same stack with a layer of HfO₂, less this stack's.", "check_against_measurements": "This method missed its check: for six elements, differences between mean shifts were 0.32 V off, where 0.25 was allowed and predicting no change gives 0.44. That supports a large change's direction, and not its size. The other quantities are unchecked. No measured shift was compared for Ca. No measured shift was compared for Nb.", "limits": "There is no silicon channel, gate metal or fixed charge, and the layer was put at the interface by hand. The potentials have no explicit long-range electrostatics. PET-MAD's energies favour large dipoles more than r²SCAN's do, so it probably exaggerates differences between layers. The slab's free faces can set its gap. The melt's height is fixed by an assumed volume for each oxide, which the added thickness mostly repeats.", "note": "This is one small glass. Its step scatters from glass to glass by 0.6 to 1.2 V, depending on the layer, so only the mean of many is a prediction. A state's shares are as the DFT code divides it among the atoms, and another division would give other shares.", "zero_of_the_shifts": "The blank only adds HfO₂ to HfO₂, which should shift nothing, yet its vacuum step lies 0.26 ± 0.05 V from that of the stack with no layer, for an unknown cause. So the zero of these shifts is unsure by about that much, and those from the blank were mostly more negative than the measured ones.", "threshold_shift_of_all_cells_V": {"mean": -0.289, "standard_error": 0.073, "cells": 126, "mean_from_the_stack_with_no_layer": -0.029}, "r2SCAN": {"vacuum_step_hafnia_less_silica_eV": -1.037, "slab_gap_eV": 3.267, "highest_filled_state_shares": {"Si": 0.0, "O": 0.95, "Hf": 0.04, "Nb": 0.0, "Ca": 0.0}, "lowest_empty_state_shares": {"Si": 0.02, "O": 0.31, "Hf": 0.0, "Nb": 0.66, "Ca": 0.0}, "threshold_shift_V": -0.828, "largest_force_left_eV_per_angstrom": 0.281, "dopants": {"Ca": {"effective_coordination_number": 5.55, "oxygen_bond_angstrom": 2.37, "share_of_its_oxygens_on_Si": 0.08, "share_of_its_oxygens_on_Hf": 0.67}, "Nb": {"effective_coordination_number": 4.7, "oxygen_bond_angstrom": 1.922, "share_of_its_oxygens_on_Si": 0.4, "share_of_its_oxygens_on_Hf": 0.36}}, "Si_O_Si_bridges": 42, "oxygens_on_one_Si": 12, "O_O_bonds": 0}, "structure_from_the_learned_potentials": {"cell_angstrom": [10.5, 10.5, 30.0], "elements": "Si O O O O Si O Si O O O O O O O O Si O O O O Si Si O Si Si Si Si O O O O O O O O O Si O O O Si Si O O O Si O Si Si Si Si O O Si O O O O O O O Si Si O O Si Si O Si O O O O O O O Hf O O O O O O Hf Hf Hf Hf Hf Hf Hf O O Hf Hf Hf Hf Hf Hf Hf Hf Hf Hf O O O O O Hf O O O Hf O O Hf O O O O O O O O O O O O O Hf O O Hf O O O O O Hf O O O O O O O O O O Nb O O Ca O O O Nb O O Nb O O Nb O Nb O Ca O Nb", "tags": "0000011001100101111111111000100010000001101111100111010010010100111111102211121211121211122221211111122122122111212211122212221222112222111221121111111111111111111111111", "positions_angstrom": [[9.438, 1.567, 7.608], [3.667, 6.087, 7.768], [10.252, 8.343, 5.988], [7.912, 2.169, 7.761], [0.241, 3.894, 8.889], [0.861, 8.331, 12.132], [4.47, 3.392, 13.575], [0.986, 3.529, 7.516], [6.335, 0.138, 7.523], [4.002, 2.837, 11.122], [7.643, 10.03, 12.549], [3.45, 8.221, 9.291], [4.907, 9.695, 5.631], [0.975, 1.489, 11.626], [9.073, 8.654, 8.487], [2.22, 4.336, 12.696], [1.081, 5.487, 12.593], [4.004, 8.353, 15.183], [0.272, 5.187, 11.232], [0.385, 0.898, 18.74], [9.906, 8.553, 12.882], [5.521, 6.444, 11.358], [3.742, 4.021, 12.212], [8.342, 8.097, 10.856], [9.908, 4.821, 9.916], [6.342, 1.71, 7.878], [2.511, 9.424, 8.701], [1.383, 8.343, 6.191], [1.684, 9.671, 12.55], [2.467, 2.821, 7.638], [5.47, 8.047, 7.571], [5.261, 2.635, 7.062], [4.292, 5.441, 11.703], [9.355, 0.16, 6.828], [1.267, 4.969, 6.842], [10.402, 2.577, 6.752], [9.43, 6.233, 9.228], [3.481, 10.419, 6.043], [10.253, 1.352, 9.002], [1.72, 10.335, 9.772], [5.45, 6.62, 9.748], [2.72, 5.62, 6.521], [4.234, 1.843, 14.276], [8.599, 4.011, 10.446], [5.804, 1.843, 9.386], [5.484, 7.921, 12.113], [1.476, 0.751, 13.026], [7.583, 8.795, 6.242], [6.082, 9.27, 6.707], [5.374, 1.925, 10.918], [0.207, 8.378, 17.172], [9.494, 7.75, 9.743], [2.229, 6.995, 5.757], [9.664, 10.356, 10.954], [9.071, 9.065, 6.899], [2.196, 9.582, 5.472], [8.27, 3.94, 13.121], [1.453, 8.596, 7.797], [3.56, 4.339, 5.855], [6.851, 5.561, 11.691], [3.37, 10.364, 7.683], [0.42, 8.049, 10.543], [4.518, 7.212, 8.58], [3.714, 2.834, 6.542], [6.537, 2.831, 11.623], [1.712, 7.767, 17.11], [8.869, 9.272, 11.847], [7.536, 4.084, 11.668], [2.907, 1.318, 13.526], [0.419, 0.666, 10.31], [5.256, 0.426, 11.535], [3.457, 1.497, 5.612], [0.296, 9.759, 22.501], [3.8, 1.986, 22.709], [0.372, 6.152, 18.93], [3.856, 3.463, 18.848], [5.558, 0.65, 20.631], [7.299, 0.513, 24.09], [5.545, 3.314, 20.856], [7.295, 9.759, 22.503], [10.187, 9.686, 16.403], [2.579, 4.936, 16.19], [2.03, 3.341, 20.789], [5.547, 6.92, 24.521], [7.321, 4.707, 20.386], [3.798, 0.512, 24.088], [9.004, 2.107, 18.978], [7.307, 10.025, 20.363], [2.099, 7.313, 19.211], [2.047, 8.35, 22.986], [9.048, 3.104, 23.005], [9.046, 4.478, 24.474], [2.048, 1.663, 24.525], [8.994, 7.271, 19.189], [5.547, 8.35, 22.985], [0.288, 10.089, 20.38], [2.069, 2.155, 19.066], [5.525, 2.12, 19.21], [5.618, 7.297, 19.14], [3.813, 4.778, 20.384], [3.767, 10.085, 20.39], [7.296, 5.77, 24.1], [3.796, 5.77, 24.099], [5.526, 8.605, 20.751], [9.046, 6.919, 24.52], [5.546, 9.724, 24.452], [4.482, 5.925, 14.338], [2.045, 4.478, 24.474], [5.548, 3.102, 23.006], [4.232, 2.471, 15.763], [9.054, 4.376, 15.973], [2.021, 0.67, 20.625], [0.297, 5.769, 24.098], [2.045, 8.627, 20.792], [3.795, 4.51, 22.52], [0.298, 0.513, 24.088], [9.036, 0.67, 20.482], [5.34, 0.691, 14.084], [0.184, 3.488, 18.862], [0.296, 4.511, 22.519], [5.547, 4.478, 24.474], [7.298, 4.512, 22.519], [9.487, 7.309, 17.103], [0.297, 1.988, 22.71], [9.05, 9.722, 24.453], [2.046, 6.919, 24.519], [7.311, 6.165, 18.873], [3.797, 7.234, 22.704], [0.296, 7.233, 22.702], [9.047, 8.349, 22.986], [0.2, 8.724, 18.841], [9.032, 3.327, 20.829], [2.049, 3.102, 23.005], [9.048, 1.662, 24.527], [7.297, 7.233, 22.702], [7.299, 1.988, 22.711], [9.312, 1.69, 16.885], [1.532, 2.415, 16.959], [0.292, 4.736, 20.449], [5.55, 1.662, 24.528], [2.048, 9.725, 24.454], [2.08, 5.861, 20.692], [9.058, 8.619, 20.838], [3.792, 9.758, 22.5], [5.614, 7.815, 17.1], [7.358, 6.392, 14.694], [3.704, 8.815, 18.748], [0.061, 5.512, 13.867], [7.405, 8.697, 18.846], [5.575, 7.116, 15.344], [5.153, 10.441, 16.781], [7.219, 0.856, 18.694], [0.525, 4.825, 17.004], [0.509, 1.011, 14.316], [7.266, 3.342, 18.876], [6.452, 8.812, 14.588], [8.746, 5.184, 14.457], [3.773, 0.998, 18.882], [1.674, 7.007, 12.562], [4.167, 4.46, 15.594], [9.047, 5.856, 20.667], [3.813, 6.285, 18.901], [3.725, 9.371, 16.766], [5.477, 5.335, 16.526], [0.472, 1.04, 16.295], [5.573, 5.833, 20.627], [7.329, 9.862, 16.821], [2.238, 10.431, 16.475], [5.872, 9.657, 12.979]]}, "structure_after_r2SCAN": {"cell_angstrom": [10.5, 10.5, 30.0], "elements": "Si O O O O Si O Si O O O O O O O O Si O O O O Si Si O Si Si Si Si O O O O O O O O O Si O O O Si Si O O O Si O Si Si Si Si O O Si O O O O O O O Si Si O O Si Si O Si O O O O O O O Hf O O O O O O Hf Hf Hf Hf Hf Hf Hf O O Hf Hf Hf Hf Hf Hf Hf Hf Hf Hf O O O O O Hf O O O Hf O O Hf O O O O O O O O O O O O O Hf O O Hf O O O O O Hf O O O O O O O O O O Nb O O Ca O O O Nb O O Nb O O Nb O Nb O Ca O Nb", "tags": "0000011001100101111111111000100010000001101111100111010010010100111111102211121211121211122221211111122122122111212211122212221222112222111221121111111111111111111111111", "positions_angstrom": [[9.438, 1.567, 7.608], [3.667, 6.087, 7.768], [10.252, 8.343, 5.988], [7.912, 2.169, 7.761], [0.241, 3.894, 8.889], [0.842, 8.177, 12.107], [4.378, 3.207, 13.55], [0.986, 3.529, 7.516], [6.335, 0.138, 7.523], [4.003, 2.68, 11.11], [7.613, 9.947, 12.543], [3.45, 8.221, 9.291], [4.907, 9.695, 5.631], [0.989, 1.397, 11.603], [9.073, 8.654, 8.487], [2.163, 4.171, 12.611], [0.991, 5.3, 12.653], [4.028, 8.329, 14.886], [0.155, 5.109, 11.284], [0.218, -0.08, 18.322], [9.901, 8.479, 12.848], [5.462, 6.312, 11.3], [3.689, 3.875, 12.168], [8.328, 8.07, 10.84], [9.86, 4.796, 9.913], [6.342, 1.71, 7.878], [2.511, 9.424, 8.701], [1.383, 8.343, 6.191], [1.749, 9.488, 12.421], [2.467, 2.821, 7.638], [5.47, 8.047, 7.571], [5.261, 2.635, 7.062], [4.258, 5.279, 11.638], [9.355, 0.16, 6.828], [1.267, 4.969, 6.842], [10.402, 2.577, 6.752], [9.43, 6.233, 9.228], [3.481, 10.419, 6.043], [10.253, 1.352, 9.002], [1.7, 10.312, 9.751], [5.428, 6.552, 9.708], [2.72, 5.62, 6.521], [4.179, 1.644, 14.213], [8.54, 3.966, 10.375], [5.845, 1.853, 9.387], [5.364, 7.754, 12.091], [1.458, 0.53, 12.92], [7.583, 8.795, 6.242], [6.082, 9.27, 6.707], [5.431, 1.864, 10.921], [0.044, 7.47, 16.632], [9.485, 7.736, 9.736], [2.229, 6.995, 5.757], [9.644, 10.312, 10.936], [9.071, 9.065, 6.899], [2.196, 9.582, 5.472], [8.331, 4.087, 13.079], [1.453, 8.596, 7.797], [3.56, 4.339, 5.855], [6.811, 5.503, 11.614], [3.37, 10.364, 7.683], [0.423, 7.972, 10.516], [4.518, 7.212, 8.58], [3.714, 2.834, 6.542], [6.55, 2.786, 11.676], [1.517, 6.862, 16.632], [8.859, 9.23, 11.844], [7.554, 4.06, 11.672], [2.793, 1.162, 13.562], [0.394, 0.62, 10.288], [5.321, 0.335, 11.463], [3.457, 1.497, 5.612], [0.124, 8.695, 22.053], [3.628, 0.922, 22.261], [0.164, 5.181, 18.419], [3.664, 2.461, 18.467], [5.356, -0.396, 20.073], [7.127, -0.551, 23.642], [5.395, 2.288, 20.393], [7.123, 8.695, 22.055], [10.064, 8.833, 15.923], [2.451, 4.363, 16.151], [1.855, 2.35, 20.404], [5.375, 5.856, 24.073], [7.127, 3.661, 19.938], [3.626, -0.552, 23.64], [8.859, 1.114, 18.692], [7.154, 8.965, 19.937], [1.94, 6.342, 18.642], [1.875, 7.286, 22.538], [8.876, 2.04, 22.557], [8.874, 3.414, 24.026], [1.877, 0.599, 24.077], [8.862, 6.255, 18.772], [5.376, 7.286, 22.537], [0.132, 9.043, 19.941], [1.871, 1.212, 18.715], [5.373, 1.05, 18.623], [5.542, 6.266, 18.567], [3.679, 3.794, 19.965], [3.557, 9.068, 19.983], [7.125, 4.706, 23.652], [3.625, 4.706, 23.651], [5.377, 7.562, 20.232], [8.875, 5.855, 24.072], [5.374, 8.66, 24.004], [4.215, 5.671, 14.286], [1.873, 3.414, 24.026], [5.376, 2.038, 22.558], [4.268, 2.227, 15.711], [8.719, 3.824, 15.815], [1.83, -0.333, 20.247], [0.125, 4.705, 23.65], [1.83, 7.586, 20.303], [3.623, 3.446, 22.072], [0.126, -0.551, 23.64], [8.924, -0.381, 20.153], [5.256, 0.483, 14.001], [0.021, 2.507, 18.515], [0.124, 3.447, 22.071], [5.375, 3.414, 24.026], [7.126, 3.448, 22.071], [9.35, 6.376, 16.358], [0.126, 0.924, 22.262], [8.878, 8.658, 24.005], [1.874, 5.855, 24.071], [7.211, 5.137, 18.398], [3.626, 6.17, 22.256], [0.124, 6.169, 22.254], [8.876, 7.285, 22.538], [-0.107, 7.756, 18.3], [8.83, 2.303, 20.415], [1.877, 2.038, 22.557], [8.876, 0.598, 24.079], [7.125, 6.169, 22.254], [7.127, 0.924, 22.263], [9.09, 0.788, 16.549], [1.369, 1.608, 16.625], [0.142, 3.798, 20.034], [5.378, 0.598, 24.08], [1.876, 8.661, 24.006], [1.901, 4.862, 20.168], [8.924, 7.551, 20.409], [3.621, 8.694, 22.052], [5.433, 7.638, 16.836], [7.094, 6.119, 14.585], [3.389, 7.966, 18.262], [0.103, 5.163, 14.008], [7.37, 7.696, 18.383], [5.402, 6.912, 15.082], [5.215, 10.318, 16.732], [7.194, -0.136, 18.411], [0.374, 3.716, 16.574], [0.346, 0.55, 14.101], [7.092, 2.329, 18.408], [6.483, 8.604, 14.424], [8.719, 5.12, 14.661], [3.482, -0.037, 18.424], [1.56, 6.834, 12.622], [4.077, 4.183, 15.554], [8.877, 4.845, 20.241], [3.677, 5.381, 18.523], [3.793, 9.11, 16.647], [5.315, 5.218, 16.491], [0.297, 0.207, 16.006], [5.449, 4.833, 20.136], [7.438, 9.317, 16.438], [2.104, 9.716, 16.193], [5.825, 9.5, 12.889]]}, "run_times": ["melt and quench of 2 cells with the learned potential PET-MAD, 64 runs (169 atoms): 3,051 to 6,367 s each on 4 vCPUs (AMD EPYC).", "r²SCAN relaxation, 128 runs (169 atoms): 98 to 828 s each on 16 vCPUs (AMD EPYC, Intel Xeon).", "HSE06 single point, 3 runs (169 atoms): 492 to 898 s each on 16 vCPUs (AMD EPYC, Intel Xeon)."]}